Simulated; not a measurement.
{"formula": "V4Rh5Zn", "space_group": "P4/mmm", "property": "orbital make-up of the electronic states", "method": {"name": "r²SCAN, with Löwdin's projections of the states", "program": "our DFT code", "known_error": "In our tests on 61 crystals, our DFT code and VASP agreed within 0.05 eV on a centre and 1 point on a share nine times in ten, but another choice of orbitals often changes a share by 10 to 60% of itself, and typically moves a centre by 0.1 eV, or by 0.3 for an early metal's d and 0.7 for a metal's p."}, "notes": ["Our DFT code projects the states on free atoms' orbitals, made orthogonal by Löwdin's method, and our own script averages over energy, so counts and shares are approximate.", "A shell's centre is the mean energy of the middle 80% of its filled states, over all its element's atoms, and its marks are the means around their 10% and 90% points. Its count includes its share of the bonds, so a formally empty shell has one too.", "In our tests against measurement (in arXiv:1505.05245 and arXiv:2007.11150), r²SCAN put the d states of Zn and Cd 1.6 to 3.2 eV too high.", "Energies are from the Fermi level, and states are counted down to −12 eV, or −17 for V 3d and Zn 3d. A shell may have gaps between its marks, so its centre is a mean and needn't be a level. Weight in a distant band can pull a mark far out, and the centre too.", "Densities of states are of both spins, and are converged to about 5%, except beside narrow peaks and in dips. Those at the Fermi level are averaged over about 0.1 eV, so beside a steep edge they take in its tail.", "The rest of the states lies in shells that aren't named, such as most elements' outer s, or in no orbital, as between the atoms. Most metals' empty p shells aren't projected on, so their neighbours' counts and shares take in part of that weight.", "The remaining notes are on the crystal's structure and ground state.", "r²SCAN can give a metal moments that are too large, or that the real one lacks, and can choose the wrong order."], "caution": "The crystal's structure or ground state is in some doubt; see the notes after the results.", "structure": {"cell": {"a": 2.781, "c": 17.518}, "sites": [["V", "2g", 0, 0, 0.1015], ["V", "2g", 0, 0, 0.3054], ["Rh", "1c", 0.5, 0.5, 0], ["Rh", "2h", 0.5, 0.5, 0.202], ["Rh", "2h", 0.5, 0.5, 0.3994], ["Zn", "1b", 0, 0, 0.5]], "relaxed_in": "r²SCAN", "starting_structure": "a calculated one from the Alexandria database"}, "values": {"filled_shells": {"V 3d": {"electrons_per_atom": 3.8, "centre_eV": -2.21, "lower_mark_eV": -4.7, "upper_mark_eV": -0.4}, "Rh 4d": {"electrons_per_atom": 8.3, "centre_eV": -3.16, "lower_mark_eV": -4.9, "upper_mark_eV": -1.2}, "Zn 3d": {"electrons_per_atom": 10.0, "centre_eV": -7.17, "lower_mark_eV": -7.5, "upper_mark_eV": -6.2}}, "states_at_the_fermi_level_per_eV_per_atom": 0.7, "mean_states_per_eV_per_atom_in_ranges_from_the_fermi_level": {"−1.5 to 0 eV": 0.91, "−0.3 to 0 eV": 0.72, "0 to 0.3 eV": 0.78, "0 to 1.5 eV": 1.15}, "shares_at_the_fermi_level_percent": {"V 3d": 61, "Rh 4d": 26, "the rest": 13}, "states_at_the_fermi_level_per_eV_per_atom_of_its_element": {"V 3d": 1.07, "Rh 4d": 0.36, "Zn 3d": 0.012}}, "ground_state": {"method": "r²SCAN", "program": "our DFT code", "energy_above_hull_meV_per_atom": 36, "magnetic_order": "antiferromagnetic", "kind_of_order_is_decided_in_this_method": false}, "notes_on_the_results": {"notes": ["Within 1.5 eV of the Fermi level the density of states, per eV and atom and averaged over about 0.1 eV, is highest (1.47) at +1.35 eV. Within 1.5 eV of the Fermi level it is lowest (0.68) at −0.05 eV.", "The remaining notes are on the crystal's structure and ground state.", "The magnetic order is undecided, since the lowest states are too close to rank with confidence.", "In its magnetic order, a distortion strains the crystal by up to 0.2% and shifts atoms by up to 0.03 Å, which is averaged out in the structure that is given."]}, "run_times": {"this_property": ["Our DFT code, r²SCAN single point with density of states (40 atoms, 156 k-points, 552-point k-mesh for the density of states, spin-polarised): 12 min on 16 vCPUs (AMD EPYC)."]}}